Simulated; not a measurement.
{"material": "amorphous Si₃₀Al₂₉Ge₂₃B₁₈ oxide", "family": "silicate glasses and oxynitrides", "design": {"base": "Si", "second": "B", "second_percent": 18, "third": "Ge", "third_percent": 23, "fourth": "Al", "fourth_percent": 29, "nitrogen": 0}, "nominal_atomic_percent": {"Al": 10.49, "B": 6.51, "Ge": 8.32, "O": 63.83, "Si": 10.85}, "method": "One cell of this glass, which learned potentials quenched from the melt and DFT then relaxed. One cell's values scatter about the glass's. Springs kept the hot anions from pairing. So fast a quench leaves more disorder than a real glass has, and the composition may really crystallise or unmix. VASP then calculated the cells in r²SCAN+rVV10 at one k-point, without spin. A cell counts as relaxed if no force is over 0.15 eV/Å. A learned potential proposes how the ions follow a strain or a field, and directions in which it slides are pinned. That can leave one cell's modulus a fifth too high. The moduli are Voigt's averages, an upper bound. Neighbours are counted within 1.32 times the cation's usual distance to its three nearest anions, and their means are over the cations. The mean bond length averages each kind of bond's median. The formation energy is from the elements' crystals and molecules, whose runs had their own cutoff and k-meshes, with no correction. The electrons' responses are plain r²SCAN's. The spectrum is of independent electrons on a finer mesh, with the empty bands raised by HSE06's shift. Tauc's line is fitted where α is 30,000 to 100,000 per cm, and no gap is given where it ends well below the cells' lowest transitions. The index is at 633 nm, from ε∞ in a finite field, with that spectrum's dispersion.", "check_against_measurements": {"summary": "Against measurements on dense films and bulk glasses of oxides and oxynitrides, this method's mean error, and its root-mean-square error in a change, were: density 1% low and 5% (45 cases); Young's modulus 18% low and 21% (29 cases); index 1% high and 3% (34 cases); dielectric constant κ 3% low and 37% (76 cases); Tauc gap 13% low and 23% (31 cases, and 1 with no value). Over amorphous materials of all sorts, they were 1% high and 2% for 50 bond lengths, and 1% high and 13% for 53 coordination numbers. No formation energy or thermal conductivity was compared.", "properties": {"density": {"bar": "met", "least_change_taken_as_resolved": "12%"}, "Young's modulus": {"bar": "missed, with an error in a change of 21% (23% among films), against a bar of 11% and 64% for predicting no change", "least_change_taken_as_resolved": "26%"}, "refractive index": {"bar": "missed, with an error in a change of 4.1% among films, against a bar of 3.5% and 19% for predicting no change", "least_change_taken_as_resolved": "7%"}, "dielectric constant κ": {"bar": "missed, with an error in a change of 37% (45% among films), against a bar of 15% and 90% for predicting no change", "least_change_taken_as_resolved": "45%"}, "Tauc gap": {"bar": "missed, with an error in a change of 23%, against a bar of 9% and 39% for predicting no change", "least_change_taken_as_resolved": "26%"}, "mean bond length": {"bar": "missed, with an error in a change of 2.7% among films, against a bar of 2% and 22% for predicting no change", "least_change_taken_as_resolved": "4%"}, "mean coordination number": {"bar": "missed, with an error in a change of 13% (15% among films), against a bar of 10% and 69% for predicting no change", "least_change_taken_as_resolved": "17%"}}}, "atoms_in_the_cell": {"Al": 11, "B": 7, "Ge": 8, "O": 65, "Si": 11}, "density_g_per_cm3": 2.679, "youngs_modulus_gpa": 60.731, "mean_coordination": 3.946, "mean_bond_length_angstrom": 1.659, "formation_energy_ev_per_atom": -2.643, "bulk_modulus_gpa": 39.996, "shear_modulus_gpa": 24.352, "failures": [], "structure_from_the_learned_potential": {"cubic_cell_side_angstrom": 11.291, "positions_angstrom": {"Al": [[7.348, 5.859, 2.459], [7.593, 0.698, 10.302], [10.21, 7.831, 9.068], [0.916, 10.134, 9.572], [5.536, 4.368, 8.012], [5.521, 8.201, 1.125], [7.127, 10.856, 2.115], [1.808, 3.616, 11.042], [1.142, 9.601, 4.645], [9.997, 9.44, 5.945], [8.605, 5.359, 7.799]], "B": [[8.453, 4.026, 0.467], [7.64, 3.562, 9.557], [0.609, 5.138, 4.212], [6.927, 1.635, 3.935], [7.662, 7.462, 9.629], [8.283, 7.777, 0.633], [5.254, 10.448, 11.225]], "Ge": [[5.116, 10.993, 8.464], [1.335, 7.899, 7.422], [8.842, 1.84, 1.935], [11.0, 8.437, 0.79], [2.211, 3.066, 2.664], [4.095, 5.319, 1.891], [4.845, 8.123, 9.313], [1.603, 3.917, 6.072]], "O": [[11.185, 11.214, 8.735], [5.115, 2.916, 7.241], [6.397, 7.242, 9.262], [1.191, 3.22, 1.318], [5.588, 5.806, 3.014], [5.947, 0.428, 7.162], [0.482, 8.704, 6.093], [2.028, 10.935, 5.188], [4.76, 8.967, 10.884], [7.859, 2.428, 3.249], [8.057, 8.31, 10.656], [3.685, 6.864, 9.569], [3.164, 4.618, 5.665], [8.435, 6.096, 3.729], [1.841, 9.043, 8.574], [10.725, 10.081, 4.259], [3.078, 4.893, 0.131], [9.528, 7.506, 1.068], [7.333, 4.239, 8.349], [1.043, 7.432, 1.168], [2.412, 1.542, 3.44], [2.683, 2.187, 10.589], [4.279, 0.105, 0.204], [1.477, 4.282, 7.789], [7.19, 7.407, 1.377], [4.086, 6.984, 4.942], [10.987, 9.918, 1.654], [5.042, 4.568, 9.683], [1.32, 4.001, 3.873], [3.891, 3.677, 2.433], [3.63, 0.405, 8.949], [9.051, 8.188, 5.328], [6.102, 10.922, 10.039], [8.06, 5.992, 6.342], [6.086, 9.98, 1.041], [2.885, 6.292, 2.602], [0.642, 4.588, 10.145], [10.094, 0.85, 2.624], [8.528, 9.984, 2.651], [1.854, 10.909, 10.753], [6.538, 2.086, 5.161], [4.906, 8.267, 2.734], [2.578, 6.863, 6.942], [5.006, 5.782, 7.152], [4.923, 6.35, 0.562], [0.209, 6.745, 8.395], [9.356, 3.037, 0.808], [6.457, 0.503, 3.376], [6.604, 7.584, 4.712], [0.398, 6.205, 3.412], [4.889, 9.28, 8.05], [7.254, 2.312, 9.8], [7.849, 0.715, 0.85], [10.105, 4.599, 8.126], [11.049, 8.779, 10.347], [8.34, 4.351, 10.426], [0.314, 5.086, 5.545], [9.556, 11.029, 6.575], [1.738, 8.499, 3.497], [8.723, 6.813, 9.007], [9.845, 9.084, 7.953], [8.632, 11.19, 9.214], [1.619, 2.187, 5.928], [7.66, 4.632, 1.345], [4.062, 1.238, 5.494]], "Si": [[10.03, 10.517, 2.838], [3.066, 0.643, 10.503], [9.759, 10.793, 8.152], [0.282, 4.94, 8.633], [3.752, 6.028, 6.201], [4.196, 5.616, 10.488], [1.532, 7.144, 2.704], [8.098, 6.953, 5.058], [5.396, 1.712, 6.253], [5.265, 7.254, 3.914], [2.523, 1.148, 5.033]]}}, "structure_relaxed_by_dft": {"cubic_cell_side_angstrom": 11.259, "positions_angstrom": {"Al": [[7.32, 5.841, 2.441], [7.566, 0.706, 10.28], [10.17, 7.813, 9.032], [0.929, 10.105, 9.555], [5.517, 4.359, 7.995], [5.495, 8.173, 1.108], [7.113, 10.823, 2.112], [1.781, 3.606, 11.024], [1.137, 9.563, 4.631], [9.975, 9.423, 5.937], [8.581, 5.335, 7.761]], "B": [[8.436, 4.022, 0.463], [7.615, 3.559, 9.532], [0.598, 5.128, 4.204], [6.929, 1.655, 3.944], [7.63, 7.445, 9.584], [8.264, 7.755, 0.626], [5.244, 10.417, 11.193]], "Ge": [[5.099, 10.962, 8.439], [1.336, 7.872, 7.411], [8.822, 1.849, 1.938], [10.984, 8.411, 0.778], [2.196, 3.045, 2.665], [4.091, 5.283, 1.889], [4.801, 8.093, 9.265], [1.6, 3.902, 6.056]], "O": [[11.18, 11.19, 8.71], [5.075, 2.904, 7.244], [6.365, 7.233, 9.218], [1.16, 3.205, 1.327], [5.57, 5.785, 3.006], [5.945, 0.431, 7.142], [0.479, 8.676, 6.08], [2.029, 10.883, 5.195], [4.738, 8.941, 10.842], [7.859, 2.456, 3.259], [8.037, 8.287, 10.615], [3.637, 6.835, 9.542], [3.164, 4.599, 5.641], [8.422, 6.093, 3.698], [1.857, 9.011, 8.565], [10.698, 10.042, 4.246], [3.066, 4.862, 0.148], [9.512, 7.477, 1.055], [7.305, 4.229, 8.32], [1.066, 7.406, 1.143], [2.387, 1.515, 3.438], [2.667, 2.186, 10.568], [4.278, 0.114, 0.208], [1.486, 4.271, 7.776], [7.166, 7.379, 1.363], [4.065, 6.979, 4.931], [10.968, 9.896, 1.636], [5.032, 4.558, 9.664], [1.311, 3.98, 3.882], [3.882, 3.641, 2.437], [3.604, 0.392, 8.931], [9.015, 8.186, 5.315], [6.094, 10.883, 10.002], [8.043, 5.965, 6.304], [6.076, 9.949, 1.035], [2.877, 6.249, 2.607], [0.634, 4.589, 10.128], [10.067, 0.846, 2.628], [8.51, 9.934, 2.623], [1.846, 10.871, 10.757], [6.529, 2.117, 5.165], [4.884, 8.252, 2.716], [2.568, 6.827, 6.932], [5.004, 5.774, 7.133], [4.901, 6.341, 0.557], [0.202, 6.724, 8.371], [9.351, 3.042, 0.809], [6.482, 0.508, 3.389], [6.58, 7.563, 4.699], [0.392, 6.185, 3.388], [4.857, 9.254, 8.0], [7.215, 2.316, 9.79], [7.828, 0.722, 0.85], [10.077, 4.574, 8.093], [11.016, 8.761, 10.303], [8.332, 4.352, 10.388], [0.313, 5.089, 5.543], [9.537, 11.023, 6.548], [1.742, 8.471, 3.48], [8.693, 6.791, 8.961], [9.823, 9.076, 7.924], [8.624, 11.186, 9.198], [1.614, 2.166, 5.932], [7.613, 4.605, 1.333], [4.059, 1.231, 5.474]], "Si": [[10.007, 10.479, 2.826], [3.052, 0.643, 10.49], [9.744, 10.792, 8.127], [0.28, 4.927, 8.61], [3.746, 6.01, 6.182], [4.169, 5.597, 10.465], [1.535, 7.116, 2.687], [8.079, 6.942, 5.031], [5.382, 1.716, 6.242], [5.24, 7.244, 3.899], [2.515, 1.13, 5.03]]}}, "run_times": ["melt and quench on the learned potential PET-MAD-S 1.6 (with VASP's single points, to correct its pressure), 6 runs (100 to 102 atoms): 7,528 to 10,265 s each on 4 vCPUs (AMD EPYC).", "r²SCAN+rVV10 relaxation in VASP, 6 runs (100 to 102 atoms): 485 to 1,147 s each on 16 vCPUs (AMD EPYC, Intel Xeon).", "r²SCAN response to a field in VASP, 4 runs (100 to 102 atoms): 1,508 to 2,153 s each on 16 vCPUs (AMD EPYC, Intel Xeon).", "r²SCAN+rVV10 force constants in VASP, 4 runs (100 to 102 atoms): 753 to 1,840 s each on 16 vCPUs (AMD EPYC, Intel Xeon).", "r²SCAN+rVV10 elastic constants in VASP, 6 runs (100 to 102 atoms): 1,779 to 2,503 s each on 16 vCPUs (AMD EPYC, Intel Xeon).", "HSE06 levels in VASP, 4 runs (100 to 102 atoms): 199 to 241 s each on 16 vCPUs (AMD EPYC, Intel Xeon).", "r²SCAN optical spectrum in VASP, 4 runs (100 to 102 atoms): 626 to 912 s each on 16 vCPUs (AMD EPYC, Intel Xeon).", "r²SCAN response to a field in VASP (again, by damped steps, as the Born charges had missed their sum rule), 2 runs (100 atoms): 1,740 to 2,904 s each on 16 vCPUs (AMD EPYC, Intel Xeon)."]}